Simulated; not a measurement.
{"material": "amorphous SiO₂/largely crystalline HfO₂ with an oxide layer of 50% C and 50% Dy", "family": "dipole layers between amorphous silica and largely crystalline hafnia", "design": {"dopant": "Dy", "codopant": "C", "share": 50}, "added_cations_1e14_per_cm2": {"C": 3.63, "Dy": 3.63}, "method": "Learned potentials made this structure. NEP89 quenched the two films, and PET-MAD relaxed them, and then, with every mass set to 25 u, melted the middle of the stack at 5000 K, held it at 3200 K for 4.5 ps, cooled it to 1400 K in 9 ps and then to 100 K, and relaxed it. r²SCAN in our DFT code at 500 eV (PAW, Γ point, dipole correction) then relaxed it for up to 12 steps, towards 0.12 eV/Å. Atoms tagged 0 stayed where the potentials put them, and those tagged 2 moved as one body. The undoped stacks' and crystalline oxides' values were calculated beforehand in our DFT code, with the same PAW files. A threshold shift is the vacuum step of a blank, which is the same stack with a layer of HfO₂, less this stack's. The learned potential is poor for open 4f shells, so it melted Y in place of Dy, and only the DFT relaxation tells the two apart. There Dy is trivalent, with its 4f electrons held in the core, so their levels are left out of the gap. In trials with C alone, no chain of bonds joined the silica to the hafnia in 12 of 16 cells. The shift of such a cell is that of two separate faces with the oxide between them, and not of a bonded gate stack. About half of the carbon was free CO₂.", "check_against_measurements": "This method missed its check: for six elements, differences between mean shifts were 0.32 V off, where 0.25 was allowed and predicting no change gives 0.44. That supports a large change's direction, and not its size. The other quantities are unchecked. No measured shift was compared for C. Measured with Dy alone, in other stacks: about −0.25 V from a 1 nm cap, of which an unknown share reached the interface (Van Elshocht et al., Journal of Vacuum Science and Technology B 27, 209, 2009).", "limits": "There is no silicon channel, gate metal or fixed charge, and the layer was put at the interface by hand. The potentials have no explicit long-range electrostatics. PET-MAD's energies favour large dipoles more than r²SCAN's do, so it probably exaggerates differences between layers. The slab's free faces can set its gap. The melt's height is fixed by an assumed volume for each oxide, which the added thickness mostly repeats.", "note": "This is one small glass. Its step scatters from glass to glass by 0.6 to 1.2 V, depending on the layer, so only the mean of many is a prediction. A state's shares are as our DFT code divides it among the atoms, and another division would give other shares.", "caution": "Some of these results are doubtful; see the notes after them.", "zero_of_the_shifts": "The blank only adds HfO₂ to HfO₂, which should shift nothing, yet its vacuum step lies 0.26 ± 0.05 V from that of the stack with no layer, for an unknown cause. So the zero of these shifts is unsure by about that much, and those from the blank were mostly more negative than the measured ones.", "threshold_shift_of_all_cells_V": {"mean": -0.302, "standard_error": 0.087, "cells": 124, "mean_from_the_stack_with_no_layer": -0.033}, "r2SCAN": {"vacuum_step_hafnia_less_silica_eV": -1.166, "slab_gap_eV": 3.729, "highest_filled_state_shares": {"O": 0.95, "Si": 0.01, "Hf": 0.0, "C": 0.03, "Dy": 0.01}, "lowest_empty_state_shares": {"O": 0.39, "Si": 0.0, "Hf": 0.57, "C": 0.0, "Dy": 0.03}, "threshold_shift_V": -0.514, "largest_force_left_eV_per_angstrom": 1.588, "dopants": {"C": {"effective_coordination_number": 2.62, "oxygen_bond_angstrom": 1.252, "share_of_its_oxygens_on_Si": 0.09, "share_of_its_oxygens_on_Hf": 0.27}, "Dy": {"effective_coordination_number": 4.89, "oxygen_bond_angstrom": 2.255, "share_of_its_oxygens_on_Si": 0.19, "share_of_its_oxygens_on_Hf": 0.57}}, "Si_O_Si_bridges": 44, "oxygens_on_one_Si": 8, "O_O_bonds": 0}, "structure_from_the_learned_potentials": {"cell_angstrom": [10.5, 10.5, 30.0], "elements": "O O Si O O Si O Si Si O O O Si O O O O O O O O O O Si O O O O O Si Si O Si Si O O O O Si O O O O Si Si O Si Si Si O O Si Si O Si O O O Si O O O Si O Si O O Si O O O Si O O Hf O O O Hf O Hf O O O O O O Hf O O Hf O O O O O Hf O Hf O Hf O Hf O Hf Hf O Hf Hf Hf O Hf O O Hf O O Hf O Hf O Hf O O O O O O O O Hf Hf O Hf O O O O Hf O Hf O O O O O O O O C O Dy O O O O C O Dy Dy Dy O C C O O", "tags": "1011100100000111101111000110011001011110001000101000001011010010000110101212212112111221121111211222112222122221212121221122122111121112222112121111111111111111111111", "positions_angstrom": [[7.157, 8.483, 11.717], [4.267, 9.809, 8.891], [1.642, 2.427, 10.521], [0.199, 8.343, 16.739], [0.128, 1.813, 10.806], [1.011, 0.326, 6.844], [6.202, 9.382, 6.97], [9.003, 1.44, 10.678], [4.406, 6.244, 7.312], [1.91, 1.123, 5.742], [3.037, 5.492, 7.703], [6.726, 3.792, 5.283], [10.164, 8.204, 6.731], [1.13, 6.383, 10.124], [0.68, 0.577, 17.051], [2.249, 9.418, 10.624], [7.97, 2.228, 11.686], [7.624, 4.59, 7.701], [2.327, 7.424, 12.259], [5.616, 8.816, 14.001], [2.27, 2.753, 12.03], [2.704, 1.329, 9.989], [8.337, 10.475, 7.961], [10.288, 6.881, 9.272], [7.386, 8.302, 9.009], [1.751, 3.693, 9.455], [8.737, 10.286, 10.636], [5.408, 3.419, 7.564], [9.9, 5.67, 8.266], [2.96, 8.896, 11.987], [5.758, 8.213, 12.506], [10.489, 1.35, 7.549], [3.357, 1.663, 6.269], [2.058, 6.074, 11.417], [8.288, 2.269, 6.629], [1.4, 5.069, 12.566], [3.595, 5.446, 11.113], [3.785, 4.706, 13.492], [8.166, 8.697, 10.455], [9.252, 4.658, 5.779], [2.946, 2.609, 7.55], [0.332, 9.541, 6.118], [4.54, 8.788, 11.599], [2.288, 4.052, 7.878], [7.985, 3.82, 6.311], [8.599, 2.178, 9.265], [7.301, 3.767, 11.391], [4.647, 9.438, 7.35], [2.799, 10.332, 9.408], [0.233, 6.815, 6.096], [1.908, 10.267, 8.068], [6.268, 4.406, 8.554], [8.918, 1.454, 7.867], [4.84, 5.424, 5.946], [2.301, 3.857, 13.189], [10.433, 8.205, 8.345], [2.799, 9.685, 13.384], [8.372, 4.882, 11.582], [7.622, 9.087, 7.624], [9.324, 7.538, 10.447], [4.16, 0.255, 6.497], [5.475, 5.844, 8.521], [0.547, 9.595, 17.711], [4.175, 7.852, 7.103], [10.364, 5.351, 6.734], [8.543, 8.26, 6.571], [1.026, 4.237, 6.877], [4.799, 5.216, 12.227], [5.872, 4.015, 12.262], [4.233, 2.712, 5.353], [6.493, 3.733, 9.951], [5.255, 3.833, 5.968], [2.638, 4.178, 20.418], [6.646, 0.755, 24.657], [1.384, 2.382, 20.492], [6.649, 4.254, 24.667], [1.395, 0.753, 24.658], [0.171, 0.642, 21.123], [2.69, 9.495, 24.288], [2.996, 6.983, 16.047], [9.316, 4.46, 19.468], [9.416, 2.503, 22.898], [1.842, 8.88, 18.493], [2.898, 6.251, 18.83], [10.464, 2.698, 19.164], [9.088, 7.755, 24.71], [6.694, 6.001, 22.705], [6.672, 5.808, 20.604], [7.989, 4.23, 21.003], [6.691, 9.505, 22.7], [6.794, 2.554, 20.46], [2.739, 7.837, 20.787], [5.528, 5.228, 15.973], [5.54, 7.519, 21.01], [6.695, 2.511, 22.703], [9.601, 7.899, 13.684], [1.568, 5.999, 20.574], [1.443, 5.999, 22.705], [2.693, 2.499, 24.291], [6.647, 7.756, 24.659], [1.345, 9.432, 20.578], [0.376, 5.943, 18.944], [7.942, 9.501, 24.284], [4.163, 9.497, 22.898], [0.029, 0.753, 23.184], [7.943, 2.501, 24.288], [2.64, 2.14, 18.702], [7.943, 6.002, 24.29], [2.692, 5.997, 24.293], [0.028, 7.752, 23.184], [3.836, 7.749, 24.715], [3.698, 5.142, 15.554], [3.841, 4.247, 24.717], [5.248, 2.552, 18.951], [5.277, 7.749, 23.188], [4.529, 9.492, 18.73], [4.165, 5.999, 22.905], [2.156, 2.132, 16.646], [1.395, 7.749, 24.66], [0.032, 4.252, 23.188], [5.378, 4.261, 20.928], [1.428, 6.882, 17.401], [9.088, 0.749, 24.709], [9.414, 9.503, 22.892], [0.229, 4.367, 21.066], [3.836, 0.744, 24.711], [1.445, 2.509, 22.704], [7.652, 10.185, 17.42], [3.394, 0.772, 16.158], [10.088, 9.83, 19.019], [4.282, 7.705, 19.494], [5.282, 4.251, 23.192], [8.304, 6.504, 15.001], [4.215, 0.812, 19.429], [0.143, 3.174, 16.518], [4.168, 2.502, 22.904], [1.441, 9.5, 22.701], [9.091, 4.25, 24.711], [5.277, 0.749, 23.185], [0.089, 7.867, 21.064], [4.066, 4.209, 19.022], [1.398, 4.252, 24.666], [8.046, 1.046, 20.103], [9.416, 6.002, 22.901], [6.82, 8.144, 17.088], [5.398, 5.89, 18.871], [2.628, 0.57, 20.614], [0.732, 5.314, 16.24], [8.012, 2.013, 15.773], [10.368, 4.409, 16.594], [6.084, 1.487, 14.601], [8.525, 9.634, 20.712], [5.517, 6.588, 12.632], [2.243, 3.373, 14.748], [7.278, 8.806, 19.142], [3.262, 3.977, 17.12], [8.953, 7.207, 14.326], [7.842, 3.208, 18.699], [8.995, 1.444, 18.069], [3.891, 9.372, 15.102], [7.171, 5.981, 17.122], [9.245, 4.785, 17.094], [7.048, 1.734, 15.174], [7.262, 9.064, 17.879], [5.408, 0.97, 20.998], [8.056, 6.08, 19.189]]}, "structure_after_r2SCAN": {"cell_angstrom": [10.5, 10.5, 30.0], "elements": "O O Si O O Si O Si Si O O O Si O O O O O O O O O O Si O O O O O Si Si O Si Si O O O O Si O O O O Si Si O Si Si Si O O Si Si O Si O O O Si O O O Si O Si O O Si O O O Si O O Hf O O O Hf O Hf O O O O O O Hf O O Hf O O O O O Hf O Hf O Hf O Hf O Hf Hf O Hf Hf Hf O Hf O O Hf O O Hf O Hf O Hf O O O O O O O O Hf Hf O Hf O O O O Hf O Hf O O O O O O O O C O Dy O O O O C O Dy Dy Dy O C C O O", "tags": "1011100100000111101111000110011001011110001000101000001011010010000110101212212112111221121111211222112222122221212121221122122111121112222112121111111111111111111111", "positions_angstrom": [[7.14, 8.344, 11.698], [4.267, 9.809, 8.891], [1.568, 2.35, 10.381], [-0.328, 8.658, 16.052], [0.086, 1.718, 10.759], [1.011, 0.326, 6.844], [6.202, 9.382, 6.97], [8.956, 1.378, 10.649], [4.406, 6.244, 7.312], [1.91, 1.123, 5.742], [3.037, 5.492, 7.703], [6.726, 3.792, 5.283], [10.164, 8.204, 6.731], [1.186, 6.454, 10.004], [0.326, 0.873, 16.345], [2.249, 9.391, 10.631], [7.909, 2.157, 11.656], [7.624, 4.59, 7.701], [2.387, 7.342, 12.238], [5.511, 8.473, 13.911], [2.246, 2.676, 11.83], [2.684, 1.301, 9.898], [8.337, 10.475, 7.961], [10.288, 6.881, 9.272], [7.386, 8.302, 9.009], [1.661, 3.661, 9.391], [8.669, 10.238, 10.655], [5.408, 3.419, 7.564], [9.9, 5.67, 8.266], [3.004, 8.847, 11.981], [5.706, 8.007, 12.393], [10.489, 1.35, 7.549], [3.357, 1.663, 6.269], [2.037, 6.066, 11.308], [8.288, 2.269, 6.629], [1.258, 5.019, 12.316], [3.499, 5.324, 10.93], [3.571, 4.61, 13.294], [8.146, 8.637, 10.463], [9.252, 4.658, 5.779], [2.946, 2.609, 7.55], [0.332, 9.541, 6.118], [4.547, 8.676, 11.472], [2.288, 4.052, 7.878], [7.985, 3.82, 6.311], [8.599, 2.178, 9.265], [7.17, 3.657, 11.526], [4.647, 9.438, 7.35], [2.796, 10.29, 9.404], [0.233, 6.815, 6.096], [1.908, 10.267, 8.068], [6.268, 4.406, 8.554], [8.918, 1.454, 7.867], [4.84, 5.424, 5.946], [2.114, 3.797, 12.927], [10.433, 8.205, 8.345], [2.918, 9.673, 13.352], [8.134, 4.777, 12.187], [7.622, 9.087, 7.624], [9.304, 7.477, 10.439], [4.16, 0.255, 6.497], [5.475, 5.844, 8.521], [0.05, 9.916, 16.992], [4.175, 7.852, 7.103], [10.364, 5.351, 6.734], [8.543, 8.26, 6.571], [1.026, 4.237, 6.877], [4.657, 5.034, 12.064], [5.635, 3.738, 12.214], [4.233, 2.712, 5.353], [6.622, 3.873, 9.988], [5.255, 3.833, 5.968], [2.124, 4.545, 19.906], [6.136, 1.073, 23.955], [0.866, 2.729, 19.832], [6.139, 4.572, 23.965], [0.885, 1.071, 23.956], [-0.336, 0.937, 20.421], [2.18, 9.813, 23.586], [2.707, 7.433, 15.678], [8.793, 4.767, 18.75], [8.906, 2.821, 22.196], [1.278, 9.174, 17.846], [2.351, 6.53, 18.226], [9.941, 2.975, 18.512], [8.577, 8.073, 24.008], [6.184, 6.319, 22.003], [6.156, 6.124, 19.864], [7.459, 4.547, 20.264], [6.181, 9.822, 21.998], [6.255, 2.823, 19.72], [2.214, 8.146, 20.137], [5.175, 5.632, 15.411], [5.04, 7.845, 20.338], [6.185, 2.829, 22.001], [9.398, 6.462, 13.074], [1.044, 6.307, 19.883], [0.933, 6.317, 22.003], [2.183, 2.816, 23.589], [6.137, 8.074, 23.956], [0.907, 9.749, 19.898], [-0.153, 6.307, 18.279], [7.432, 9.819, 23.582], [3.653, 9.815, 22.196], [-0.481, 1.07, 22.482], [7.433, 2.819, 23.586], [2.162, 2.707, 18.212], [7.433, 6.32, 23.588], [2.181, 6.314, 23.591], [-0.482, 8.07, 22.482], [3.326, 8.067, 24.013], [3.368, 5.596, 15.133], [3.331, 4.565, 24.015], [4.771, 2.889, 18.219], [4.767, 8.067, 22.485], [4.035, 9.675, 17.944], [3.655, 6.317, 22.202], [1.788, 2.412, 16.165], [0.884, 8.066, 23.958], [-0.478, 4.57, 22.486], [4.874, 4.555, 20.26], [0.928, 7.238, 16.751], [8.577, 1.067, 24.007], [8.904, 9.821, 22.19], [-0.316, 4.675, 20.367], [3.325, 1.062, 24.009], [0.935, 2.826, 22.002], [6.76, 10.614, 16.845], [3.158, 1.031, 16.37], [9.506, 10.254, 18.196], [3.763, 7.979, 18.838], [4.772, 4.569, 22.49], [7.536, 5.74, 14.129], [3.695, 1.12, 18.496], [-0.245, 3.447, 15.964], [3.658, 2.819, 22.202], [0.931, 9.818, 21.999], [8.581, 4.568, 24.009], [4.767, 1.067, 22.483], [-0.49, 8.272, 20.359], [3.54, 4.514, 18.473], [0.888, 4.569, 23.964], [7.588, 1.373, 19.405], [8.905, 6.32, 22.199], [6.094, 8.507, 16.532], [4.84, 6.225, 18.252], [2.119, 0.855, 19.755], [0.434, 5.565, 15.633], [7.396, 2.068, 15.026], [10.03, 4.693, 15.986], [5.419, 0.968, 14.383], [8.141, 9.96, 20.015], [5.446, 6.377, 12.35], [1.867, 3.2, 14.36], [6.817, 9.119, 18.511], [2.897, 4.302, 16.507], [8.407, 5.77, 13.202], [7.354, 3.49, 17.951], [8.49, 1.762, 17.386], [4.018, 9.352, 15.139], [6.93, 6.387, 16.192], [8.906, 5.131, 16.438], [6.402, 1.511, 14.719], [6.572, 9.432, 17.309], [4.911, 1.285, 20.186], [7.521, 6.358, 18.399]]}, "notes_on_the_results": {"known_limit": "Where our DFT code holds a lanthanide's 4f shell in the core, it uses pslibrary's PAW files with an added f projector. That projector was set by agreement with VASP, so a repeat in VASP isn't wholly independent. "}, "run_times": ["melt and quench of 2 cells with the learned potential PET-MAD, 64 runs (166 atoms): 3,417 to 6,874 s each on 4 vCPUs (AMD EPYC, Intel Xeon).", "r²SCAN relaxation in our DFT code, 124 runs (166 atoms): 164 to 922 s each on 16 vCPUs (AMD EPYC, Intel Xeon).", "HSE06 single point in our DFT code, 4 runs (166 atoms): 474 to 797 s each on 16 vCPUs (AMD EPYC, Intel Xeon)."]}